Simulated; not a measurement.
{"material": "amorphous Si₇₀Y₂₄Al₆ oxynitride with 50% N", "nominal_atomic_percent": {"Al": 2.42, "N": 29.84, "O": 29.84, "Si": 28.23, "Y": 9.68}, "how_its_cells_were_made": "The learned potential PET-MAD-S 1.6 cooled 6 melts of about 102 atoms (starting temperature 3800 to 4100 K) at 83 to 90 K/ps, with its pressure corrected to DFT's, to 45% of their starting temperature, and then to 300 K in a few ps. VASP, in r²SCAN+rVV10 without spin, then relaxed each glass's atoms and volume at 0 K. Springs kept the hot anions from pairing. So fast a quench leaves more disorder than a real glass has, and the composition may really crystallise or unmix.", "cell": "Number 4 of 6. One cell's values scatter about the glass's.", "atoms_in_the_cell": {"Al": 2, "N": 30, "O": 31, "Si": 29, "Y": 10}, "structure": {"method": "A learned potential's quench, last relaxed in r²SCAN+rVV10 by our DFT code.", "cubic_cell_side_angstrom": 10.782, "positions_angstrom": {"Al": [[1.04, 5.96, 3.83], [3.99, 10.56, 3.73]], "N": [[9.78, 7.19, 0.35], [4.31, 2.09, 0.45], [8.46, 10.11, 4.62], [2.78, 9.39, 2.87], [6.68, 10.52, 10.76], [0.63, 2.64, 3.04], [4.52, 9.54, 7.79], [10.3, 5.19, 4.79], [2.65, 0.81, 4.42], [0.02, 1.13, 9.25], [1.71, 8.65, 5.46], [3.46, 2.88, 2.9], [3.71, 7.47, 1.11], [1.92, 6.15, 10.25], [9.54, 5.86, 2.37], [4.03, 10.04, 0.41], [2.89, 0.63, 9.14], [0.59, 7.63, 3.11], [9.39, 2.09, 5.06], [4.64, 5.02, 3.98], [0.15, 7.03, 7.03], [6.39, 6.45, 2.45], [9.49, 0.85, 2.31], [4.04, 4.85, 1.01], [6.17, 3.45, 2.31], [2.11, 5.42, 2.48], [8.01, 4.75, 0.38], [5.5, 1.44, 8.8], [6.04, 8.86, 1.93], [5.19, 0.62, 2.53]], "O": [[5.16, 9.96, 4.96], [2.15, 3.42, 10.39], [7.53, 4.87, 4.24], [8.13, 1.14, 8.95], [2.1, 2.98, 5.39], [2.92, 7.07, 7.55], [5.08, 3.59, 6.75], [0.17, 10.02, 3.94], [8.89, 3.4, 2.64], [4.59, 4.05, 9.3], [1.35, 1.19, 6.96], [0.98, 9.63, 8.07], [9.37, 0.16, 7.01], [2.09, 5.99, 5.33], [7.95, 7.27, 8.7], [7.3, 2.24, 0.27], [7.1, 1.41, 6.15], [9.16, 4.68, 7.04], [9.07, 8.83, 2.32], [3.94, 1.23, 6.77], [1.79, 8.84, 0.05], [1.9, 0.84, 0.92], [6.96, 3.57, 8.4], [0.92, 4.33, 8.27], [9.34, 9.56, 9.35], [6.8, 8.75, 6.66], [5.85, 7.26, 10.5], [8.54, 7.09, 6.01], [6.32, 6.06, 7.2], [4.93, 7.61, 5.51], [10.63, 4.45, 0.02]], "Si": [[5.45, 7.36, 1.39], [4.3, 0.4, 8.14], [2.62, 1.47, 5.94], [9.46, 10.23, 3.22], [3.56, 4.57, 2.74], [5.57, 10.32, 1.23], [7.36, 7.31, 7.18], [1.33, 0.41, 8.47], [1.21, 4.67, 9.8], [2.91, 9.01, 1.25], [5.15, 9.02, 6.31], [1.46, 8.93, 3.82], [3.24, 0.76, 0.05], [10.06, 7.48, 2.07], [9.09, 4.86, 3.6], [8.45, 0.73, 5.65], [9.8, 5.99, 6.29], [4.86, 2.21, 2.13], [6.84, 1.15, 9.9], [5.43, 3.05, 8.24], [2.74, 6.05, 0.98], [9.44, 0.28, 8.71], [7.53, 3.43, 1.3], [1.77, 7.24, 6.38], [3.78, 3.6, 10.69], [6.11, 4.99, 3.2], [9.48, 5.5, 0.67], [9.87, 2.09, 3.41], [2.11, 2.27, 3.7]], "Y": [[10.4, 9.18, 6.1], [0.16, 3.23, 6.6], [7.34, 3.52, 6.19], [7.82, 8.63, 10.69], [3.7, 8.1, 9.42], [6.76, 5.46, 9.44], [0.33, 7.95, 9.44], [0.23, 1.98, 0.7], [4.24, 5.62, 6.08], [6.75, 8.43, 3.98]]}}, "density": {"method": "The volume that VASP's r²SCAN+rVV10 gave after the learned potential's quench.", "known_error": "It was 4% from the measured density (root mean square) in 45 oxide glasses and dense films.", "g_per_cm3": 3.54}, "thermal_conductivity": {"method": "Calculated by the harmonic theory of Allen and Feldman, in r²SCAN+rVV10 without spin, by our plane-wave PAW DFT code. That relaxed the cell's atoms again at its volume, to 0.003 eV/Å, and found its force constants by perturbation theory, at 500 eV and Γ. They were interpolated to 4×4×4 wavevectors, with the long-ranged forces of the Born charges. A mode's diffusivity sums its couplings to the others by the heat flux, and we gave that sum's delta function a Gaussian's standard deviation of 1.5 meV, which is four spacings of the lower half of the modes. The modes have Bose–Einstein statistics, and the structure is frozen at every temperature. Anharmonicity, the long free paths of sound waves, any electrons' heat and a film's interfaces are left out.", "known_error": "It usually reads low, and it failed its check on films. For about 55 bulk oxide glasses at room temperature, it gave a median 0.8 of the measured value, and 0.65 to 1.1 for eight in ten. About a quarter of those were measured as diffusivities, which we multiplied by our own heat capacities. For 19 oxide and nitride films the median was 0.8 too, but that range was 0.5 to 1.6, and it predicted the changes between one laboratory's films no better than assuming none. In–Zn and In–Ga–Zn oxides read 0.45 to 0.75, and no oxide of Hf or Zr could be checked. Other temperatures are nearly unchecked, and the cold values can be much lower still, as Si₃N₄'s was at 100 K.", "at_300_k_w_per_m_k": 0.902, "along_x_y_and_z_at_300_k_w_per_m_k": [0.879, 0.972, 0.854], "by_temperature_w_per_m_k": {"100 K": 0.4, "150 K": 0.586, "200 K": 0.723, "250 K": 0.825, "300 K": 0.902, "400 K": 1.01, "500 K": 1.07, "600 K": 1.11}}, "dielectric_response": {"method": "Perturbation theory in r²SCAN+rVV10 by our DFT code, on a shifted 2×2×2 mesh, with the ions' part from the harmonic modes at Γ. One soft mode can dominate that part in a cell.", "known_error": "These weren't themselves checked against measurements. In 356 oxide cells both constants were a median 2% above those of a method in VASP, whose static constant erred by about 25% against measured oxides. That one was 1.6 to 1.8 times too high for five of nine films with much La or Zr, and only 0.4 to 0.6 of the four highest measured constants, those of Nb₂O₅, SrTa₂O₆, LaLuO₃ and a bismuth borate.", "electronic_dielectric_constant": 3.61, "static_dielectric_constant": 9.97, "mean_born_charges_e": {"Al": 2.83, "N": -2.37, "O": -2.07, "Si": 3.18, "Y": 3.72}}, "run_times": ["r²SCAN+rVV10 relaxation, perturbation theory with a field and Allen–Feldman sums in our DFT code (102 atoms): 481 s on 16 vCPUs (AMD EPYC)."]}